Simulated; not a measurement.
{"formula": "Hf7ZrO16", "space_group": "P1", "property": "point defect", "of": {"defect": "Er on Zr's site"}, "method": {"name": "r²SCAN supercell at one k-point, searched from several starting structures in PBEsol, corrected for its size, and set against HSE06's band edges, with the 4f electrons of Er held in the core, as many as Er³⁺ has", "program": "VASP 6.6.1, with our DFT code for the band edges and the permittivity, and pydefect 0.10.1 for the correction", "known_error": "This sort of defect wasn't checked systematically, but donors' levels deeper than 0.1 eV were 0.4 eV from measured ones on average, and anion vacancies' 0.6 eV; any level at which the 4f shell of Er gains or loses an electron is missing, and so is any charge that needs one, and localised holes were up to 0.8 eV too deep; formation energies were 0.5 eV off for Schottky and Frenkel pairs, nearly all in halides, and a like calculation of neutral oxygen vacancies was 0.8 eV off."}, "notes": ["Charges from +3 to −1 were calculated, in a supercell of 96 atoms whose images lie 10.1 Å apart. There, at one mean-value k-point, away from Γ, VASP relaxed 13 defect structures with PBEsol, and then, with r²SCAN, the best at each charge that the defect held. A relaxation stops, often at its first step in the second functional, once it is predicted to gain under 4 meV more in the first or 8 meV in the second, and that gain is counted. One that runs out of steps may have up to 50 meV left. The size correction (after Kumagai and Oba) uses a static permittivity of 20 to 24 by axis.", "The 4f electrons of Er are held in the core, so any band edge, level or trapping that they would bring is left out.", "The remaining notes are on the crystal's structure and ground state.", "The gap in r²SCAN is typically 20 to 30% too narrow, by our tests."], "caution": "Some of these results are doubtful; see the notes after them.", "structure": {"cell": {"a": 7.137, "b": 7.146, "c": 7.276, "alpha": 119.25, "beta": 119.16, "gamma": 90.33}, "sites": [["Hf", "1a", 0, 0, 0], ["Hf", "1a", 0.0167, 0.0165, 0.4999], ["Hf", "1a", 0.0326, 0.5323, 0.5653], ["Hf", "1a", 0.0493, 0.5493, 0.065], ["Hf", "1a", 0.4997, 0.4991, 0.0001], ["Hf", "1a", 0.5324, 0.0313, 0.5646], ["Hf", "1a", 0.5497, 0.0486, 0.0646], ["Zr", "1a", 0.5174, 0.5161, 0.5013], ["O", "1a", 0.0004, 0.8604, 0.6645], ["O", "1a", 0.1216, 0.3709, 0.7642], ["O", "1a", 0.1782, 0.928, 0.3012], ["O", "1a", 0.1861, 0.5481, 0.398], ["O", "1a", 0.3207, 0.1787, 0.1639], ["O", "1a", 0.3693, 0.7268, 0.8975], ["O", "1a", 0.389, 0.1384, 0.8005], ["O", "1a", 0.4096, 0.6602, 0.2634], ["O", "1a", 0.5011, 0.359, 0.6654], ["O", "1a", 0.6224, 0.8726, 0.7653], ["O", "1a", 0.6784, 0.4272, 0.2992], ["O", "1a", 0.6877, 0.0481, 0.3991], ["O", "1a", 0.8202, 0.6811, 0.1643], ["O", "1a", 0.8688, 0.2279, 0.8988], ["O", "1a", 0.8918, 0.6402, 0.802], ["O", "1a", 0.9104, 0.1598, 0.2646]], "relaxed_in": "r²SCAN", "starting_structure": "an ordered model of a disordered alloy, made by putting other elements into a structure from the Materials Project or the Crystallography Open Database and relaxing it with the learned potential PET-OMat"}, "values": {"host_band_gap_eV": 5.91, "stable_charges": [1, 0, -1], "transition_levels": [{"charges": "+1/0", "above_valence_band_eV": null, "below_conduction_band_eV": null}, {"charges": "0/-1", "above_valence_band_eV": 0.8, "below_conduction_band_eV": 5.1, "kind": "hole localised at the defect"}], "formation_energy_with_fermi_level_at_valence_band_top_eV": {"+1": 1.27, "0": 1.63, "-1": 2.43}, "formation_energy_with_fermi_level_in_mid_gap_eV": -0.52, "growth_for_these_energies": {"favours_the_defect": "most", "chemical_potentials_from_elements_at_0_K_eV": {"Er": -8.46, "Zr": -9.03}, "in_equilibrium_with": ["the phases into which the crystal would decompose, in its place", "O₂ gas at 1000 K and 1 bar", "solid HfO₂ from the Materials Project", "solid Er₄Hf₃O₁₂ (structure by analogy)"]}, "unpaired_electrons_outside_4f_shells": {"+1": 0, "0": 1, "-1": 0}, "capture_of_a_carrier": {"charge_before": 0, "captures": "electron", "zero_phonon_line_eV": 5.1, "relaxation_energy_eV": 1.09, "mean_phonon_energy_meV": 49, "huang_rhys_factor": 22.2, "classical_barrier_to_nonradiative_capture_eV": 3.68, "emission_peak_if_radiative_eV": 4.01, "emission_width_at_300_K_eV": 0.63}}, "ground_state": {"method": "r²SCAN", "program": "our DFT code", "energy_above_hull_meV_per_atom": 20, "magnetic_order": "none"}, "notes_on_the_results": {"notes": ["Aligned by the mean electrostatic potential, HSE06's valence-band top lies 0.72 eV below r²SCAN's, and its conduction-band bottom 0.45 eV above r²SCAN's, whose gap is 4.74 eV with the supercell's settings. These values leave out spin–orbit coupling, which narrows the ground state's gap by 0.04 eV. Unless it is said below, a deep level stays put while those edges move, so its depth changes by that edge's shift.", "The level (+1/0) isn't settled, since if the localised hole comes out too deep, it comes out too near the valence band. The crossing (+1/−1) doesn't depend on that, and lies 0.58 eV above the valence-band top. At the level (0/−1) the hole is localised on a single O (one with 1 Er and 2 Hf neighbours). Its energy is taken from the orbital that it empties, in the distorted cell with that orbital filled, since r²SCAN would spread it out, and moves with the valence-band top from r²SCAN to HSE06.", "At a charge of −1, it has 7 O at 2.14 to 2.34 Å, where Zr had 7 O at 2.04 to 2.26 Å. At a charge of +1, it has 7 O at 2.09 to 2.35 Å, where Zr had 7 O at 2.04 to 2.26 Å, and lies 0.3 Å off the site, and one O atom has moved 0.9 Å off its site. At a charge of 0 the defect has the localised hole. 68% of its orbital is on one O, with 8% on another O nearby. The first O's 2 bonds to Hf, of 1.99 to 2.09 Å, lengthen by 0.11 Å, and its bond to Er, of 2.26 Å, lengthens by 0.11 Å.", "These energies put the crystal 20 meV per atom above its competing phases of other formulas, which is within the functional's error, so it is taken as level with them, which narrows the chemical potentials' range or fixes them.", "At a charge of 0 the defect can capture an electron from the conduction-band bottom, which frees 5.10 eV. The atoms then move, by 3.0 amu^½ Å in mass-weighted distance, and give 1.09 eV to phonons, so the emission peaks at 4.01 eV. Of that relaxation, 0.31 eV is the correction for the cell's size, mostly for the ions' polarisation beyond it. The motion and its forces are only those within the cell. By the forces that set off that motion, the phonons' mean energy is 49 meV, and so the Huang–Rhys factor is 22. That makes the band 0.55 eV wide at half its height in the cold, and 0.63 eV at 300 K. The two states' parabolas cross 3.7 eV up, which is the classical barrier to capture without light. Any error in HSE06's gap passes into these energies. Stiff modes rule the phonons' mean energy, so the Huang–Rhys factor is a lower bound. This isn't the light of a transition within Er's own d or f shells, which wasn't calculated. The electron is taken from its band's edge, though by this method it first traps itself in this crystal, by 0.57 eV, which would lower the zero-phonon line by as much. In our tests in GaN, this method's emission peaks were 0.15 to 0.9 eV too low.", "By this method a hole also traps itself in the perfect crystal, by 0.54 eV, so no more than the rest of its depth binds it to the defect.", "These numbers aren't settled, and are only for information. Counted from the valence-band top, the runs put the level (+1/0) at 0.36 eV.", "O₂ is taken as no richer than at 1000 K and 1 bar, and all else is at 0 K. With the Fermi level less than 3.47 eV below the conduction-band bottom its energy is below zero, so it would form until it had pushed the Fermi level back.", "The charge 0 is stable by only 0.22 eV, which is within this method's error, so it may not be stable at all. This Er has no valence electron left to give once the defect's charge is −1, so at +1 the further holes are on the host's atoms, some of which may have formed a new bond. Only the nearest neighbours are listed, so longer bonds may be left out. HSE06 often makes so wide a gap too narrow, by a few tenths of an eV or, in the widest, by over 2 eV, so levels may lie further from one edge or both than is given, and one just inside the true gap may be missed. The edges' error also passes into the formation energies of charged states, and of those with a shallow or localised carrier."]}, "run_times": {"this_property": ["Our DFT code, r²SCAN single point (24 atoms, 48 k-points): 9 s on 16 vCPUs (AMD EPYC).", "Our DFT code, HSE06 single point with band energies (24 atoms, 3×3×3 k-mesh, bands at 3 k-points): 2.9 min on 16 vCPUs (AMD EPYC).", "Our DFT code, r²SCAN single point with band energies (24 atoms, 4×4×4 k-mesh, bands at 4 k-points): 17 s on 16 vCPUs (AMD EPYC).", "Our DFT code, r²SCAN DFPT Γ-point phonons, permittivity and Born charges with their ground state (24 atoms, 48 k-points, 48-point k-mesh for the density and further k-points of its own for the field's response): 2.4 min on 16 vCPUs (AMD EPYC).", "pydefect, finite-size charge corrections, 21 runs: 2 to 3 s each on 4 vCPUs, summing to 51 s.", "Its runs, timed or not, include those on the perfect crystal, and any on an element, but not those behind its hull of competing phases."]}}